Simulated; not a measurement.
{"formula": "Ca2NiIn8", "space_group": "P4/mmm", "property": "optical response and colour of a metal", "method": {"name": "r²SCAN", "program": "dft", "known_error": "In our tests on 21 metals, its reflectance near 633 nm missed the measured one by 4 percentage points in the median, but by 19 to 28 in copper, TiN and AuAl₂, and in an earlier test by 38 in VN."}, "notes": ["The spectrum is that of independent particles, without local fields or spin–orbit coupling. The free electrons' damping isn't calculated, but taken as 0.1 eV. The transitions between bands are smeared by 0.1 eV, and their lifetimes, which would smooth peaks and dips, are left out.", "A reflectance is a flat surface's at normal incidence, and the colour is that of its mirror reflection in daylight. They and ε are means over polarisations. The film is free-standing and has that mean ε, and the sunlight is AM1.5G. The sphere is far smaller than the wavelength, and a value for a range is a mean over photon energy.", "The lowest plasmon is taken as the first energy at which ε₁ rises through zero with an ε₂ under 2, or under 5 if that zero is sharp. The strongest peak of energy loss can lie far higher. Over 8 eV ε₁ often grazes zero, so the plasmon can be many eV wide, and another zero could have counted. Its energy hasn't been tested against measurement."], "structure": {"cell": {"a": 4.63, "c": 12.167}, "sites": [["Ca", "2g", 0, 0, 0.3061], ["Ni", "1a", 0, 0, 0], ["In", "2e", 0, 0.5, 0.5], ["In", "2h", 0.5, 0.5, 0.3027], ["In", "4i", 0, 0.5, 0.1195]], "relaxed_in": "r²SCAN", "starting_structure": "a calculated one from the Alexandria database"}, "values": {"unscreened_plasma_energy_of_free_electrons_eV": 5.42, "least_unscreened_plasma_energy_over_polarisations_eV": 4.48, "polarisation_of_plasmon_and_onset": "across c", "lowest_plasmon_eV": 11.76, "interband_onset_eV": null, "reflectance_percent": {"450 nm": 72, "550 nm": 75, "633 nm": 75, "650 nm": 76}, "permittivity_at_633_nm": {"ε1": -21, "ε2": 22}, "interband_ε2": {"0.5 eV": 89, "0.75 eV": 91, "1 eV": 61, "1.25 eV": 42, "1.5 eV": 40, "2 eV": 21, "3 eV": 9.0, "5 eV": 4.8}, "plasmonic_quality_−ε1/ε2_at_633_nm": 0.93, "colour_CIELAB": {"L*": 89, "a*": -1, "b*": 2, "C*": 2}, "sunlight_absorbed_by_an_opaque_piece_percent": 24, "daylight_through_a_10_nm_film_percent": 18, "width_of_hyperbolic_range_eV": 0.0, "absorption_of_a_small_sphere_in_water_um2_per_um3": {"400 to 700 nm": 12, "700 to 1350 nm": 2.7}, "mean_interband_ε2_from_800_to_2500_nm": 64}, "ground_state": {"method": "r²SCAN", "program": "dft", "energy_above_hull_meV_per_atom": 24, "magnetic_order": "none"}, "notes_on_the_results": {"notes": ["The free electrons' plasma energy is 5.42 eV (5.8 across c and 4.5 along c). The plasmon is given for light polarised across c, where the crystal conducts best. With the transitions between bands, the lowest plasmon lies at 11.76 eV, where that polarisation's ε₁ rises through zero and ε₂, with the free electrons' part, is 0.26.", "For light polarised across c, the ε₂ of the transitions between bands is already over 1 at 0.3 eV, the lowest energy that is looked at, so no onset is given. A clear window, in which it stays under 1 just above the plasmon, is looked for only where the plasmon lies under 5 eV.", "At 633 nm, depending on the polarisation, it reflects 74% across c and 78% along c, a contrast of 4 points.", "The absorption of a small sphere of it in water has no strong, clear peak between 0.5 and 5 eV, but rises to 109 μm² per μm³ by 5 eV. The sphere's plasmon needs ε₁ near −3.5 and a small ε₂.", "From 0.45 eV to 0.63 eV, ε₁ is negative for one polarisation and positive for another. But to count as hyperbolic it has to be larger in size than ε₂ in both, and no such range is 0.05 eV wide. Within that stretch it comes nearest at 0.52 eV, where ε is −86 + 98i across c and 13 + 134i along c."]}, "run_times": {"this_property": ["r²SCAN single point with independent-particle optics (11 atoms, 256 k-points, 128-point k-mesh for the optics, 162 bands, k·p interpolation between the k-points): 69 s on 4 vCPUs (AMD EPYC)."]}}